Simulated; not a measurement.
{"reaction": "SiCl3(O2CH) → SiCl3 + O2CH", "what": "Loss of O2CH from trichloro(formato)silane as a radical, in the gas", "ligands": {"O2CH": "formato"}, "about": "Each species is calculated as one uncharged molecule in vacuum, in its lowest form found, whatever its form in a real solid, liquid or vapour. Molecules are chosen to fill series, and some have never been made.", "series": ["Loss of O2CH from MCl3(O2CH) as a radical, in the gas", "Loss of X from SiCl3X as a radical, in the gas", "Loss of O2CH from Si(O2CH)Z3 as a radical, in the gas"], "method": {"program": "The DFT code, in Gaussian basis sets, with all electrons and scalar relativity (X2C).", "structures": "Shapes, conformers and spins were searched with the learned potential OrbMol-v2. The lowest few of each spin were then relaxed in PBE0-D3(BJ), which also gave the harmonic vibrations. That used x2c-TZVPPall on C and H, and the energies' basis on other atoms.", "energies": "Single points on those structures, each with a search for lower electronic states, in x2c-TZVPPall (quadruple zeta from K on) with added diffuse functions, and with no counterpoise correction. Open shells are unrestricted, and so is a singlet where that lowers it. Each species has the spin that is lowest in ωB97M-V, which is the main method. ωB97M(2) is a double hybrid.", "CCSD(T)": "On restricted Hartree–Fock orbitals, in x2c-TZVPPall, plus MP2's change on going to x2c-QZVPPall with added diffuse functions. Hf to Hg instead have cc-pwCVTZ-PP and cc-pwCVQZ-PP, with core potentials. The valence is correlated, with any shells just under it, and the rest is frozen. It isn't extrapolated to a complete basis. Where CCSD(T)'s reference wasn't Hartree–Fock's lowest determinant, both runs of MP2 kept that reference, by maximum overlap. ", "thermal_terms": "An ideal gas at 1 bar, of rigid rotors with PBE0-D3(BJ)'s unscaled harmonic vibrations. The entropy of modes under about 100 cm⁻¹ is damped by Grimme's formula. Only one conformer counts, so entropies and free energies of floppy molecules are rough. All the methods share these terms, and the spin–orbit shift.", "charges_and_bond_orders": "Intrinsic charges and spin populations come from the DFT code's own form of intrinsic atomic orbitals, and bond orders are Wiberg–Mayer indices in similar orbitals.", "spin_orbit_coupling": "Only degenerate radicals' first-order lowering is counted, from their PBE0 orbitals, or for a free atom from the DFT code's built-in PBE atom."}, "check_against_measurements": "This reaction counts as unchecked, as the check had too few cases like it. On 36 measured main-group bond enthalpies (nearly all to H, halogens or alkyls, and none of them to Ga or In), ωB97M-V is off by a mean of 10 kJ/mol (3.1%), and passes the marks that were set beforehand.", "check_of_the_search": "Of 139 random reactions that were searched again, with 2.5 times the effort and other random starts, 0 of 263 species and 2 of 32 saddles came out over 4 kJ/mol lower. The largest fall in a barrier was 41 kJ/mol (13%). The reaction enthalpies moved by a mean of 0.1 kJ/mol (0.04%). That leaves out 1 whose repeat hadn't ended.", "doubts": ["Some of these results are doubtful; see the notes after them."], "products_less_reactants": {"enthalpy_at_298_K_kJ_per_mol": {"ωB97M-V": 495.6, "PBE0-D3(BJ)": 452.2, "r²SCAN-D4": 431.7, "ωB97M(2)": 493.4, "CCSD(T)": 496.7}, "agreement": "The 5 values agree on its sign. They span 65 kJ/mol, or 13% of ωB97M-V's.", "its_parts_kJ_per_mol": {"ωB97M-V electronic energy": 515.5, "spin–orbit shift": 0.0, "PBE0-D3(BJ) zero-point energy": -22.4, "heating to 298 K": 2.5}, "PBE0-D3(BJ)_entropy_at_298_K_J_per_mol_K": 178, "ωB97M-V_Gibbs_energy_at_1_bar_kJ_per_mol": {"298 K": 442, "500 K": 405, "700 K": 368}, "D3(BJ)_dispersion's_part_of_PBE0's_value_kJ_per_mol": 9.5}, "the_broken_bond_in_PBE0-D3(BJ)": {"ligand": "O2CH", "binds": "by 1 of its 2 possible donor atoms", "distances_Å": {"Si–O": [1.656, 2.982]}, "sum_of_those_bonds'_orders": 0.71, "relaxed_force_constant_N_per_m": 396, "ligand's_intrinsic_charge_e": -0.47, "ligand's_Bader_charge_e": -0.82, "electronic_energy_to_part_the_unrelaxed_fragments_kJ_per_mol": 487, "their_relaxation_afterwards_kJ_per_mol": {"the rest": -2, "the ligand": -13}}, "ceilings_on_the_rate": {"method": "A rough ceiling, as no path was searched: the equilibrium constant, times the rate at which the two products would rejoin if every collision of hard spheres 5 Å across did so, and at most kT/h. A barrier to rejoining, a change of spin or the need to line up makes the real rate lower, perhaps by powers of ten. It's the forward rate alone, in the high-pressure limit, so a small molecule at a reactor's pressure can be far slower, and a surface far faster. The rates aren't checked against measurements, and an error of 10 kJ/mol changes one 8-fold at 300 °C. The methods share their entropies, whose error can be tenfold too, and isn't in the spread.", "200 °C": {"log10_of_the_rate_per_s": {"ωB97M-V": -35.4, "PBE0-D3(BJ)": -30.6, "r²SCAN-D4": -28.4, "ωB97M(2)": -35.2, "CCSD(T)": -35.6}, "spread_across_methods_in_powers_of_ten": 7.2, "in_ωB97M-V": {"set_by": "the products' parting", "ΔH_kJ_per_mol": 495, "log10_of_the_prefactor_of_exp(−ΔH/RT)_per_s": 19.2}}, "300 °C": {"log10_of_the_rate_per_s": {"ωB97M-V": -25.9, "PBE0-D3(BJ)": -21.9, "r²SCAN-D4": -20.1, "ωB97M(2)": -25.7, "CCSD(T)": -26.0}, "spread_across_methods_in_powers_of_ten": 5.9, "in_ωB97M-V": {"set_by": "the products' parting", "ΔH_kJ_per_mol": 494, "log10_of_the_prefactor_of_exp(−ΔH/RT)_per_s": 19.2}}, "400 °C": {"log10_of_the_rate_per_s": {"ωB97M-V": -19.2, "PBE0-D3(BJ)": -15.8, "r²SCAN-D4": -14.2, "ωB97M(2)": -19.0, "CCSD(T)": -19.3}, "spread_across_methods_in_powers_of_ten": 5.0, "in_ωB97M-V": {"set_by": "the products' parting", "ΔH_kJ_per_mol": 494, "log10_of_the_prefactor_of_exp(−ΔH/RT)_per_s": 19.1}}}, "species": [{"species": "SiCl3(O2CH)", "name": "trichloro(formato)silane", "formula": "CHCl3O2Si", "spin": "singlet", "starts_relaxed": {"by the learned potential": 32, "by DFT, until clearly higher": 4}, "in_PBE0-D3(BJ)": {"bonds_to_the_centre": [{"ligand": "Cl", "count": 3, "distances_Å": {"Si–Cl": 2.018}, "bond_order": 0.92, "relaxed_force_constant_N_per_m": 315, "ligand's_intrinsic_charge_e": -0.28}, {"ligand": "O2CH", "count": 1, "binds": "by 1 of its 2 possible donor atoms", "distances_Å": {"Si–O": [1.656, 2.982]}, "sum_of_those_bonds'_orders": 0.71, "relaxed_force_constant_N_per_m": 396, "ligand's_intrinsic_charge_e": -0.47}], "angles_degrees": {"Cl–Si–Cl": [110, 111], "Cl–Si–O": [104, 111]}, "centre's_charge_e": {"intrinsic": 1.31, "Bader": 3.05}, "dipole_moment_D": 1.6, "highest_filled_level_eV": -8.99, "orbital_gap_eV": 8.02, "zero_point_energy_kJ_per_mol": 79.1, "entropy_at_298_K_J_per_mol_K": 389, "strongest_harmonic_infrared_bands_[cm⁻¹,km/mol]": [[625, 160], [638, 213], [784, 91], [1183, 588], [1837, 265]], "atoms_Å": "Si 0.000 0.000 0.000; Cl 0.025 -0.772 -1.864; Cl 1.014 1.742 0.036; Cl 0.792 -1.322 1.299; O -1.607 0.247 0.318; C -2.078 0.759 1.472; O -1.403 1.092 2.394; H -3.173 0.823 1.434"}}, {"species": "SiCl3", "name": "silicon trichloride", "formula": "Cl3Si", "spin": "doublet", "⟨S²⟩_in_ωB97M-V": 0.752, "starts_relaxed": {"by the learned potential": 16, "by DFT, until clearly higher": 3}, "in_PBE0-D3(BJ)": {"bonds_to_the_centre": [{"ligand": "Cl", "count": 3, "distances_Å": {"Si–Cl": 2.043}, "bond_order": 0.97, "relaxed_force_constant_N_per_m": 277, "ligand's_intrinsic_charge_e": -0.28}], "angles_degrees": {"Cl–Si–Cl": [109]}, "centre's_charge_e": {"intrinsic": 0.83, "Bader": 2.2}, "centre's_intrinsic_spin_population": 0.73, "dipole_moment_D": 0.56, "highest_filled_level_eV": -7.11, "orbital_gap_eV": 3.62, "zero_point_energy_kJ_per_mol": 13.2, "entropy_at_298_K_J_per_mol_K": 320, "strongest_harmonic_infrared_bands_[cm⁻¹,km/mol]": [[162, 2], [237, 5], [470, 19], [586, 336]], "atoms_Å": "Si 0.000 0.000 0.000; Cl 1.492 -1.090 -0.872; Cl 0.584 1.951 0.158; Cl -0.384 -0.747 1.862"}}, {"species": "O2CH", "name": "the neutral radical of the formato ligand", "formula": "CHO2", "smiles": "[O]C=O", "spin": "doublet", "⟨S²⟩_in_ωB97M-V": 0.756}], "notes_on_the_results": {"doubts": ["CCSD(T) is unsure for O2CH, whose T1 diagnostic is 0.050.", "The DFT code warned of O2CH in CCSD(T) (other roots, reference not lowest), so that method's value is less sure."]}, "run_times": ["search over shapes, conformers and spins, with the learned potential OrbMol-v2, 3 runs (4 to 8 atoms): 10 to 52 s each on 4 vCPUs (AMD EPYC).", "PBE0-D3(BJ) relaxations and vibrations, in the DFT code, 3 runs (4 to 8 atoms): 54 to 335 s each on 4 vCPUs (AMD EPYC).", "single points in four functionals, with PBE0's charges and bond orders, in the DFT code, 3 runs (4 to 8 atoms): 15 to 79 s each on 4 vCPUs (AMD EPYC).", "CCSD(T) in a triple-zeta basis, and MP2 in a quadruple-zeta one, in the DFT code (8 atoms): 40 s on 16 vCPUs (AMD EPYC).", "CCSD(T) in a triple-zeta basis, and MP2 in a quadruple-zeta one, in the DFT code (4 atoms): 19 s on 8 vCPUs (AMD EPYC).", "CCSD(T) in a triple-zeta basis, and MP2 in a quadruple-zeta one, in the DFT code, 2 runs (4 atoms): 28 to 47 s each on 4 vCPUs (AMD EPYC, Intel Xeon).", "PBE0-D3(BJ) single points of the two unrelaxed fragments, in the DFT code (4 atoms): 8 s on 4 vCPUs (AMD EPYC)."]}